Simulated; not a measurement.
{"formula": "K2RuOs3O12", "space_group": "C2", "property": "relaxed structure and formation energy", "method": {"name": "r²SCAN", "program": "dft", "known_error": "On oxides and halides in our tests, it missed measured formation enthalpies by 0.07 eV per atom and volumes by 1% on average. Its competing phases and elements may have used any of our builds. Put on one zero, their energies agreed within 0.13 meV per atom in nine of ten, but about one magnetic run in fifty ended in another state."}, "notes": ["A learned potential took the relaxation's first steps, and DFT finished it. No distortion of lower symmetry was looked for, except any that an order of spins or orbitals brings, so the crystal may be unstable against one.", "The values with spin–orbit coupling rest on a further run, with no atom moved and the spins started along c. All the others leave it out.", "The hull is built from a list of measured and predicted phases of these elements, in the same method. Most of those were relaxed by a learned potential and then loosely by DFT, which in a few left the potential's cell as it was.", "In our tests the cohesive energies of 22 transition metals missed by 0.4 eV per atom on average, and a compound carries its elements' errors in proportion.", "The states at the Fermi level are averaged over about 0.1 eV.", "A label such as Os1 counts that element's sites, in the structure's order.", "The formation energy is relative to bcc K, hcp Ru, hcp Os and O₂ molecules.", "Our list of phases has no other structure of this formula, so none was compared.", "Without a U, r²SCAN can turn an insulating oxide or halide with moments into a metal.", "The magnetic orders were compared without spin–orbit coupling, which is strong on Ru and Os, and can change which is lowest.", "r²SCAN can give a metal moments that are too large, or that the real one lacks, and can choose the wrong order."], "caution": "Some of these results are doubtful; see the notes after them.", "structure": {"cell": {"a": 12.287, "b": 7.163, "c": 7.111, "beta": 124.89}, "sites": [["K", "4c", 0.1234, 0, 0.3785], ["Ru", "2a", 0, 0.4578, 0], ["Os", "2b", 0, 0.4632, 0.5], ["Os", "4c", 0.2498, 0.7094, 0.9968], ["O", "4c", 0.0674, 0.4494, 0.3212], ["O", "4c", 0.1215, 0.6596, 0.6756], ["O", "4c", 0.1263, 0.2745, 0.6903], ["O", "4c", 0.1267, 0.6415, 0.0573], ["O", "4c", 0.1275, 0.2536, 0.0759], ["O", "4c", 0.184, 0.9583, 0.9342]], "relaxed_in": "r²SCAN", "before_relaxation": {"source": "a calculated one from the Alexandria database", "space_group": "R-3m", "cell": {"a": 7.243, "c": 17.615}, "sites": [["K", "6c", 0, 0, 0.3749], ["Ru", "3a", 0, 0, 0], ["Os", "9d", 0.5, 0, 0.5], ["O", "18h", 0.1276, 0.8724, 0.1895], ["O", "18h", 0.1281, 0.8719, 0.9364]]}}, "values": {"formation_energy_eV_per_atom": -1.302, "energy_above_hull_meV_per_atom": 32, "cohesive_energy_eV_per_atom": 4.99, "band_gap_eV": 0.0, "states_at_fermi_level_per_eV_per_atom": 0.26, "unenhanced_sommerfeld_coefficient_mJ_per_K2_per_mol_of_atoms": 0.62, "density_g_per_cm3": 6.09, "volume_Å3_per_atom": 14.26, "magnetic_order": "antiferromagnetic", "kind_of_order_is_decided_in_this_method": false, "net_moment_μB_per_formula_unit": 0.0, "formation_energy_with_spin_orbit_eV_per_atom": -1.309, "band_gap_with_spin_orbit_eV": 0.0, "states_at_fermi_level_with_spin_orbit_per_eV_per_atom": 0.29, "dimensions_of_bonding": 3, "is_polar": true, "nearest_neighbours_Å": {"Os–O": 1.86, "Ru–O": 1.9, "K–O": 2.84}, "neighbours": {"K": "16 O at 2.84 to 3.74 Å [1 more O at 3.84 Å]", "Ru": "6 O (2 at 1.90, 2 at 1.93 and 2 at 1.98 Å) [RuO₆ octahedron, angles 85 to 92°]", "Os1 and Os2": "6 O at 1.86 to 1.93 Å [OsO₆ octahedron, angles 85 to 95°]", "O1 and O4": "1 Os at 1.86 to 1.88 Å, 1 Ru at 1.90 to 1.93 Å (Os–O–Ru 138 to 144°) and 2 K at 3.14 to 3.53 Å", "O2 and O6": "2 Os at 1.90 to 1.93 Å (136 to 139° apart) and 1 K at 3.11 to 3.24 Å", "O3": "2 Os at 1.90 and 1.91 Å (142° apart) and 2 K at 2.95 and 3.44 Å", "O5": "1 Os at 1.88 Å, 1 Ru at 1.98 Å (Os–O–Ru 133°) and 1 K at 2.84 Å"}, "shortest_distances_of_other_pairs_Å": {"Ru–Os": 3.54, "Os–Os": 3.55, "K–Os": 3.94, "K–Ru": 3.95}, "lowest_mixture_of_other_formulas": [{"formula": "KOs2O6", "space_group": "P-1", "share_of_atoms": 0.5, "formation_energy_eV_per_atom": -1.335, "structure_is_from": "the Materials Project"}, {"formula": "KOsO4", "space_group": "I4_1/a", "share_of_atoms": 0.333, "formation_energy_eV_per_atom": -1.404, "structure_is_by_analogy": true}, {"formula": "RuO2", "space_group": "P4_2/mnm", "share_of_atoms": 0.167, "formation_energy_eV_per_atom": -1.193, "structure_is_from": "the Materials Project"}], "energy_above_that_mixture_meV_per_atom": 32}, "notes_on_the_results": {"notes": ["The crystal's relaxation began in space group R-3m with 18 atoms in the primitive cell, and didn't keep that symmetry.", "Through its 6 O, Ru shares corners with 6 Os. Through its 6 O, each Os shares corners with 2 Ru and 4 Os (Os–O–Os 136 to 142°). That count leaves out K.", "The magnetic order is undecided, since the lowest states are too close to rank with confidence.", "Against the structure on which the magnetic orders were first compared, the lowest one's relaxation shifts atoms by up to 0.28 Å."]}, "run_times": {"relaxation_and_ground_state": ["The learned potential PET-MAD, first guess at the structure, which DFT may not use (18 atoms): 13 s on 4 vCPUs (AMD EPYC).", "r²SCAN single point (18 atoms, 50 k-points, spin-polarised): 5.0 min on 4 vCPUs (Intel Xeon).", "r²SCAN relaxation, 5 runs (spin-polarised): from 18 s (18 atoms, 196 k-points, 5 steps) to 3.6 min (36 atoms, 72 k-points, 11 steps) on 16 vCPUs (Intel Xeon), summing to 10 min.", "r²SCAN single point, 3 runs (18 atoms, 4×4×4 k-mesh, light settings): from 11 s to 24 s (both of those: spin-polarised) on 4 vCPUs, summing to 51 s.", "r²SCAN single point, 15 runs (spin-polarised): from 11 s (18 atoms, 4×4×4 k-mesh, light settings) to 2.4 min (36 atoms, 256 k-points) on 16 vCPUs (Intel Xeon), summing to 11 min.", "r²SCAN single point with band energies (36 atoms, 256 k-points, bands at 160 k-points, spin-polarised): 5.9 min on 16 vCPUs (Intel Xeon).", "r²SCAN single point with density of states (36 atoms, 32 k-points, 256-point k-mesh for the density of states, spin-polarised): 2.5 min on 16 vCPUs (Intel Xeon).", "r²SCAN+SOC single point with density of states (36 atoms, 32 k-points, 256-point k-mesh for the density of states): 4.6 min on 16 vCPUs (Intel Xeon).", "Together these used 9.5 vCPU-hours."]}}